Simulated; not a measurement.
{"formula": "C24H32N2O4", "space_group": "P-1", "property": "spin–orbit splittings at the band edges", "method": {"name": "r²SCAN with spin–orbit coupling", "program": "dft", "known_error": "In our tests on 11 semiconductors with no atom heavier than tellurium, r²SCAN's split-off energies were typically 5% under the measured ones (in Carrier and Wei, arXiv:cond-mat/0403409), while its gaps are usually too narrow, and its spin splittings have had only one test against measurement (Sakano et al., arXiv:1205.3005)."}, "notes": ["The bands, and so the gap, were made self-consistent with spin–orbit coupling, with no atom moved.", "The crystal has an inversion, which with time reversal keeps every level twofold, so no band's spins are split.", "Coordinates of k are in the reciprocal axes of the conventional cell.", "The remaining notes are on the crystal's structure and ground state.", "In a crystal of molecules, the gap in r²SCAN+rVV10 was typically 35 to 45% narrower than by G₀W₀ in our tests."], "values": {"r²SCAN_gap_without_the_coupling_eV": 2.67, "r²SCAN_gap_with_the_coupling_eV": 2.67, "valence_top_at": "near k = (0.48, −0.42, 0.08)", "conduction_bottom_at": "zone-boundary point k = (0.5, 0, −0.5)", "valence_spin_splitting_meV": 0, "valence_spin_splitting_coefficient_α_eV_Å": 0, "conduction_spin_splitting_meV": 0, "conduction_spin_splitting_coefficient_α_eV_Å": 0}, "structure": {"cell": {"a": 6.834, "b": 6.809, "c": 11.544, "alpha": 90.24, "beta": 99.54, "gamma": 103.19}, "sites": [["C", "2i", 0.032, 0.2842, 0.4298], ["C", "2i", 0.0943, 0.7884, 0.9289], ["C", "2i", 0.1052, 0.9813, 0.9987], ["C", "2i", 0.1964, 0.0135, 0.6628], ["C", "2i", 0.218, 0.1958, 0.7274], ["C", "2i", 0.2584, 0.3737, 0.4482], ["C", "2i", 0.3027, 0.7502, 0.9224], ["C", "2i", 0.3689, 0.9551, 0.6405], ["C", "2i", 0.4147, 0.3162, 0.7688], ["C", "2i", 0.4367, 0.5042, 0.8339], ["C", "2i", 0.4133, 0.7476, 0.2542], ["C", "2i", 0.4355, 0.9256, 0.3177], ["H", "2i", 0.0059, 0.6597, 0.9693], ["H", "2i", 0.0121, 0.7942, 0.8393], ["H", "2i", 0.0254, 0.7331, 0.4867], ["H", "2i", 0.0524, 0.6224, 0.6265], ["H", "2i", 0.1036, 0.3837, 0.7962], ["H", "2i", 0.1832, 0.9734, 0.089], ["H", "2i", 0.197, 0.1101, 0.9601], ["H", "2i", 0.2929, 0.5261, 0.4877], ["H", "2i", 0.2626, 0.6547, 0.2214], ["H", "2i", 0.3131, 0.3839, 0.3643], ["H", "2i", 0.3413, 0.2824, 0.5058], ["H", "2i", 0.3019, 0.9728, 0.3354], ["H", "2i", 0.3532, 0.8168, 0.5896], ["H", "2i", 0.3871, 0.7445, 1.0114], ["H", "2i", 0.3933, 0.8745, 0.8799], ["H", "2i", 0.4078, 0.4034, 0.1379], ["O", "2i", 0.001, 0.9102, 0.6275], ["O", "2i", 0.0503, 0.2501, 0.747], ["N", "2i", 0.28, 0.5604, 0.8575]], "relaxed_in": "r²SCAN+rVV10", "starting_structure": "a measured one from the Crystallography Open Database"}, "ground_state": {"method": "r²SCAN+rVV10", "program": "dft", "energy_above_hull_meV_per_atom": 160, "magnetic_order": "none"}, "notes_on_the_results": {"notes": ["Without the coupling, neither edge is a threefold level that lies clear of the other bands, so no split-off energy is given.", "The remaining notes are on the crystal's structure and ground state.", "Its volume ends 6% smaller than in the measured structure from which it began. The calculation leaves out thermal and zero-point expansion."]}, "run_times": {"this_property": ["r²SCAN single point, 2 runs (62 atoms): 4 s (24 k-points) and 9 s (90 k-points) on 16 vCPUs (AMD EPYC).", "r²SCAN single point with band energies, 3 runs (62 atoms, 24 k-points): from 10 s (bands at 45 k-points) to 18 s (bands at 15 k-points) on 16 vCPUs, summing to 42 s.", "r²SCAN+SOC single point with band energies (62 atoms, 24 k-points, with a search for the band edges over many further k-points): 34 s on 16 vCPUs (Intel Xeon).", "Together these used 24 vCPU-minutes."]}}